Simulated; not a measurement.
{"material": "A free film of α-PbO₂-type (Pbcn) TiO2 with (001) faces, 6 layers of cations thick, in a 2×1 cell, at its crystal's own lattice, with 3 × (H2O taken up) on each face of the cell", "series": ["A free film of a compound in the phase α-PbO₂-type (Pbcn) with (001) faces, 6 layers of cations thick, in a 2×1 cell, at its crystal's own lattice, with 3 × (H2O taken up) on each face of the cell. What changes is the compound.", "A free film of α-PbO₂-type (Pbcn) TiO2 with (001) faces, 6 layers of cations thick, in a 2×1 cell, at its crystal's own lattice, with n × (H2O taken up) on each face of the cell. What changes is the number n.", "A free film of α-PbO₂-type (Pbcn) TiO2 with (001) faces, 6 layers of cations thick, in a 2×1 cell, at its crystal's own lattice, with both faces ended alike. What changes is the ending."], "method": "Plane-wave PAW DFT in VASP 6.6.1, with static nuclei and a 600 eV cutoff, on a neutral periodic film of Ti24O54H12 with 14 Å of vacuum and a dipole correction. It was cut from the crystal's r²SCAN+rVV10 structure (indexed on a cell of 4.535, 5.497 and 4.885 Å at 90.0°, 90.0° and 90.0°), with a face of 9.069 × 5.497 Å at 90.0°. Energies are on a 1×2 k-mesh that is shifted off Γ. Levels are on a 2×2 one with Γ, which can miss a band's edge, and so are HSE06's energies, as differences from r²SCAN+rVV10's. One-shot HSE06 is HSE06's energy and levels on r²SCAN+rVV10's orbitals, without self-consistency. There is no vibrational energy, substrate or electrode. The learned potential PET-MAD, with an electrostatic term of ours, relaxed 691 arrangements of a face on 1 cut of the crystal, with the inside held, and then 48 whole films. With its steps, r²SCAN+rVV10 relaxed 6 structures, and this is the lowest that keeps the phase. The others ended +0.03, +0.07, +0.08, +0.08 and +0.13 eV from it. No larger cell was searched, and no other phase unless the film fell into it. Its cations were cut only as they can be in the face's smallest cell. Every atom was free, with no symmetry. The other functionals' values are single points on that structure and on its crystal's. By our own marks, a film keeps its phase if at most a twentieth of its middle layers' bonds break, as few are new, and as vectors they lie within 0.35 Å of the crystal's on average. A bond that moves by over 1.2 Å counts as broken.", "known_errors": ["r²SCAN+rVV10's adsorption energies of water, with no vibrations, against 10 heats measured on oxides' powders: 39% off on average (our mark is 25%), and 10 are too large in size; the changes between them are 59% off (mark 50%), and 26 of 33 go the right way. This missed our marks.", "r²SCAN+rVV10's adsorption energies of water and ammonia, with no vibrations, against 6 from thermal desorption off single faces of TiO2 and MgO: 24% off on average (our mark is 25%), and 5 are too large in size; the changes between them are 40% off (mark 50%), and 6 of 6 go the right way. This met our marks.", "r²SCAN+rVV10's surface energies with water, against 7 measured on powders: 62% off on average (our mark is 25%), and 0 are too large in size; the changes between them are 92% off (mark 50%), and 13 of 17 go the right way. This missed our marks.", "The crystals' ionisation energies in HSE06, one-shot or self-consistent, against 9 from photoemission on oxides and GaN: 7% off on average (our mark is 10%), and 3 are too large in size; the changes between them are 71% off (mark 50%), and 24 of 27 go the right way. This missed our marks.", "A search with twice the effort, from another seed, found a lower form, by over 0.02 J/m², in 3 of 34 films with an ending or moved ions that keep their phase. The largest gain was 0.09 J/m², or 8% of their mean surface energy.", "The records give the forms so found, but a film with no such start may have missed as much.", "With hydrogen on the faces, the levels depend on which of several nearly tied arrangements is lowest. In 33 of our first 94 watered films with several forms, those within 0.1 eV of each other differed by over 0.5 eV in the vacuum's step, and by up to 1.9 eV, or 30% of an ionisation energy.", "In PBEsol, Quantum ESPRESSO's energies for each area differ from VASP's by 1.1% on average, in 82 of our bare films.", "On average over the 83 of our bare TiO2 films that had both, one-shot HSE06 differs from self-consistent HSE06 by 1.2% in the energy for each area, -0.04 eV (-0.4%) in the ionisation energy and +0.40 eV (+10.1%) in the gap.", "All these functionals put the anatase, brookite and α-PbO₂-type crystals under rutile, but calorimetry has the first two 27 and 7 meV per cation over it (Ranade et al., 2002), so comparisons of TiO2's phases are biased against rutile."], "thickness_at_the_crystal's_density_nm": 1.47, "r²SCAN+rVV10_phase": "Of the 72 bonds that its middle has as cut, it has broken 0, and it has made 0 new. As vectors they lie 0.07 Å from the crystal's. The coordination there is 5.5. So it keeps its phase.", "energies": {"about": "The film's energy over that of its crystal and the gases, for the area of its two faces, so it's their mean. The cell takes up 6 H2O, as free molecules at 0 K.", "surface_energy_J_per_m2": {"r²SCAN+rVV10": 0.145, "r²SCAN": 0.057, "PBEsol": -0.044, "LDA": -0.215, "one-shot HSE06": 0.093}, "the_compound's_usual_phase": "rutile (P4₂/mnm)", "the_film's_energy_over_that_phase's_crystal_and_the_gases_meV_per_cation": {"r²SCAN+rVV10": 10.9, "r²SCAN": -4.6, "PBEsol": -34.4, "LDA": -83.9, "one-shot HSE06": 15.4}, "its_own_crystal's_part_of_that_meV_per_cation": {"r²SCAN+rVV10": -26.6, "r²SCAN": -19.5, "PBEsol": -23.0, "LDA": -28.2, "one-shot HSE06": -8.7}, "coverage": "6.02 × (H2O taken up) per nm²", "energy_of_the_change_from_the_bare_film_eV": {"for": "each (H2O taken up)", "r²SCAN+rVV10": -1.451, "r²SCAN": -1.295, "PBEsol": -1.286, "LDA": -1.719, "one-shot HSE06": -1.106, "methods_agree_on_the_sign": "yes"}}, "r²SCAN+rVV10_stress": {"about": "The film's stress beyond its crystal's, as the mean of its two faces. It's positive where a face would shrink, and x is along the cell's first axis.", "surface_stress_N_per_m": {"xx": -0.29, "yy": 0.06, "xy": 0.27}}, "levels_eV": {"the_top's_vacuum_over_the_bottom's": {"r²SCAN+rVV10": 0.0, "r²SCAN": 0.0, "PBEsol": 0.0, "LDA": 0.0}, "about_the_edges": "Against the vacuum beside each face. The film's own edges are its last filled and first empty levels, wherever in the film they lie. The crystal's edges are those of the bulk, placed by the mean potential at the middle layers' cations, so they leave out surface states and confinement.", "the_film's_own_edges": {"r²SCAN+rVV10": {"top": {"ionisation_energy": 6.56, "electron_affinity": 3.58}, "bottom": {"ionisation_energy": 6.55, "electron_affinity": 3.57}, "gap": 2.98}, "one-shot HSE06": {"top": {"ionisation_energy": 7.27, "electron_affinity": 2.68}, "bottom": {"ionisation_energy": 7.26, "electron_affinity": 2.68}, "gap": 4.59}}, "the_crystal's_edges": {"r²SCAN+rVV10": {"top": {"ionisation_energy": 6.59, "electron_affinity": 3.54}, "bottom": {"ionisation_energy": 6.59, "electron_affinity": 3.53}, "gap": 3.06}, "one-shot HSE06": {"top": {"ionisation_energy": 7.25, "electron_affinity": 2.66}, "bottom": {"ionisation_energy": 7.24, "electron_affinity": 2.65}, "gap": 4.59}}, "change_in_the_crystal's_ionisation_energy_from_the_bare_film_as_the_faces'_mean": {"r²SCAN+rVV10": -0.85, "one-shot HSE06": -0.85, "methods_agree_on_the_sign": "yes"}}, "r²SCAN+rVV10_structure": {"about": "Coordinations are Hoppe's effective ones, with their weighted bond lengths. An anion's charge is Bader's, with its hydrogens'. A face's anions are those down to 1.2 Å under its outer layer of cations.", "space_group_within_0.05_A": "P-1", "its_cut_leaves_two_like_faces": true, "the_crystal": {"coordination": 5.6, "bond_A": 1.941, "bader_charge_e": 2.35, "anions": ["16 O on 3 cations at 1.97 Å, -1.18 e"]}, "layers_of_cations_from_the_top": {"coordination": [5.2, 5.5, 5.5, 5.5, 5.5, 5.2], "bond_A": [1.925, 1.938, 1.94, 1.94, 1.938, 1.925], "bader_charge_e": [2.34, 2.34, 2.35, 2.35, 2.34, 2.34]}, "spacings_between_them_A": [2.424, 2.47, 2.424, 2.47, 2.424], "their_changes_from_the_crystal's_percent": [-0.8, 1.1, -0.8, 1.1, -0.7], "each_face's_anions_and_any_foreign_ones_inside": {"top": ["3 O on 2 cations at 1.86 Å, -1.13 e", "4 O on 3 cations at 1.99 Å, -1.20 e", "1 OH on 1 cation at 1.94 Å, -0.63 e", "1 OH on 2 cations at 2.02 Å, -0.63 e", "2 OH2 on 1 cation at 2.15 Å, +0.03 e"], "bottom": ["3 O on 2 cations at 1.86 Å, -1.13 e", "4 O on 3 cations at 1.99 Å, -1.20 e", "1 OH on 1 cation at 1.94 Å, -0.63 e", "1 OH on 2 cations at 2.02 Å, -0.62 e", "2 OH2 on 1 cation at 2.15 Å, +0.03 e"]}, "cell_A": [[9.069, 0.0, 0.0], [0.0, 5.497, 0.0], [0.0, 0.0, 30.8]], "fractional_positions": {"H": "0.3169 0.4902 0.7728; 0.8795 0.2381 0.7716; 0.8580 0.6872 0.7639; 0.4683 0.4500 0.7477; 0.7708 0.9161 0.7459; 0.0246 0.4761 0.7380; 0.9754 0.5241 0.2621; 0.2291 0.0840 0.2542; 0.5316 0.5502 0.2524; 0.1420 0.3128 0.2362; 0.1205 0.7621 0.2285; 0.6830 0.5105 0.2272", "O": "0.3700 0.3754 0.7550; 0.8704 0.8588 0.7549; 0.8636 0.3801 0.7538; 0.1071 0.5779 0.7263; 0.6008 0.5878 0.7245; 0.1402 0.0882 0.7237; 0.6338 0.0808 0.7235; 0.3539 0.6301 0.6744; 0.8913 0.1175 0.6739; 0.8576 0.6197 0.6736; 0.3942 0.1219 0.6733; 0.1111 0.8724 0.6456; 0.6374 0.3730 0.6455; 0.1384 0.3707 0.6453; 0.6166 0.8737 0.6431; 0.3854 0.8833 0.5926; 0.3652 0.3859 0.5926; 0.8864 0.8790 0.5924; 0.8660 0.3783 0.5920; 0.1145 0.1142 0.5669; 0.1354 0.6159 0.5667; 0.6364 0.6136 0.5661; 0.6152 0.1167 0.5660; 0.3649 0.6182 0.5133; 0.3848 0.1198 0.5129; 0.8853 0.1178 0.5128; 0.8652 0.6175 0.5125; 0.1348 0.3826 0.4875; 0.1147 0.8823 0.4873; 0.6152 0.8803 0.4872; 0.6351 0.3819 0.4867; 0.3848 0.8835 0.4340; 0.3635 0.3866 0.4340; 0.8645 0.3842 0.4333; 0.8855 0.8860 0.4332; 0.1339 0.6218 0.4080; 0.1135 0.1211 0.4076; 0.6348 0.6143 0.4075; 0.6145 0.1169 0.4074; 0.3834 0.1265 0.3570; 0.8615 0.6295 0.3548; 0.3626 0.6271 0.3546; 0.8888 0.1278 0.3545; 0.6057 0.8783 0.3267; 0.1424 0.3804 0.3264; 0.1086 0.8827 0.3262; 0.6461 0.3700 0.3256; 0.3662 0.9193 0.2765; 0.8598 0.9119 0.2764; 0.3992 0.4124 0.2755; 0.8929 0.4223 0.2738; 0.1364 0.6200 0.2463; 0.1296 0.1413 0.2452; 0.6299 0.6250 0.2450", "Ti": "0.7331 0.3483 0.7040; 0.0159 0.8669 0.6996; 0.2459 0.3283 0.6966; 0.5202 0.8438 0.6929; 0.7667 0.6512 0.6210; 0.9928 0.1640 0.6203; 0.2556 0.6718 0.6195; 0.5021 0.1799 0.6176; 0.5064 0.8213 0.5401; 0.2464 0.3207 0.5399; 0.0033 0.8246 0.5398; 0.7469 0.3284 0.5378; 0.2530 0.6717 0.4623; 0.9966 0.1756 0.4603; 0.7536 0.6794 0.4602; 0.4936 0.1788 0.4600; 0.4979 0.8203 0.3825; 0.7444 0.3284 0.3806; 0.0072 0.8362 0.3797; 0.2333 0.3490 0.3791; 0.4797 0.1563 0.3071; 0.7541 0.6718 0.3035; 0.9840 0.1333 0.3005; 0.2669 0.6518 0.2960"}}, "run_times": ["a crystal's r²SCAN+rVV10 relaxation in VASP, with steps from PET-MAD (12 atoms): 394 s on 16 vCPUs (AMD EPYC).", "a search of the faces with the learned potential PET-MAD, 5 runs (36 to 90 atoms): 157 to 592 s each on 16 vCPUs (AMD EPYC, Intel Xeon).", "a film's r²SCAN+rVV10 relaxation in VASP, with steps from PET-MAD (36 atoms): 855 s on 16 vCPUs (AMD EPYC).", "a film's r²SCAN+rVV10 relaxation in VASP, with steps from PET-MAD, 6 runs (90 atoms): 995 to 2,782 s each on 32 vCPUs (AMD EPYC).", "relaxations with the learned potential PET-MAD, 3 runs (36 to 90 atoms): 34 to 53 s each on 8 vCPUs (AMD EPYC).", "a film's single points in VASP, in r²SCAN+rVV10, r²SCAN, PBEsol and the LDA, with Bader's charges by critic2 (90 atoms): 1,878 s on 32 vCPUs (AMD EPYC).", "a film's one-shot HSE06 single point in VASP, after one in r²SCAN+rVV10 (90 atoms): 1,698 s on 32 vCPUs (AMD EPYC).", "a crystal's single points in VASP, in r²SCAN+rVV10, r²SCAN, PBEsol and the LDA, with Bader's charges by critic2, 3 runs (6 to 24 atoms): 170 to 594 s each on 8 vCPUs (AMD EPYC).", "a crystal's one-shot HSE06 single point in VASP, after one in r²SCAN+rVV10, 2 runs (12 to 24 atoms): 201 to 312 s each on 16 vCPUs (AMD EPYC, Intel Xeon).", "a crystal's single points in VASP, in r²SCAN+rVV10, r²SCAN, PBEsol and the LDA, with Bader's charges by critic2 (12 atoms): 270 s on 16 vCPUs (AMD EPYC).", "a crystal's r²SCAN+rVV10 relaxation in VASP, with steps from PET-MAD (6 atoms): 218 s on 8 vCPUs (AMD EPYC).", "a crystal's one-shot HSE06 single point in VASP, after one in r²SCAN+rVV10, 2 runs (6 to 12 atoms): 256 to 351 s each on 8 vCPUs (AMD EPYC).", "a film's single points in VASP, in r²SCAN+rVV10, r²SCAN, PBEsol and the LDA, with Bader's charges by critic2 (36 atoms): 653 s on 16 vCPUs (AMD EPYC).", "a film's one-shot HSE06 single point in VASP, after one in r²SCAN+rVV10 (36 atoms): 918 s on 16 vCPUs (AMD EPYC).", "a film's HSE06 single point in VASP, after one in r²SCAN+rVV10 (36 atoms): 7,238 s on 32 vCPUs (AMD EPYC).", "a crystal's HSE06 single point in VASP, after one in r²SCAN+rVV10 (12 atoms): 2,236 s on 32 vCPUs (AMD EPYC).", "a molecule's r²SCAN+rVV10 relaxation in VASP, and its single points in the other functionals (3 atoms): 457 s on 16 vCPUs (AMD EPYC)."]}